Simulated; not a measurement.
{"formula": "Cs2LiInCl6", "space_group": "R-3m", "property": "electric field gradients and quadrupole couplings", "method": {"name": "r²SCAN+rVV10", "program": "dft", "known_error": "In our tests on 74 crystals, 83 quadrupole couplings of various elements lay typically 10% from the measured ones, and within 25% four times in five, though small ones can be far off."}, "notes": ["The gradients are for atoms at rest. Vzz is the tensor's principal value of largest size. A coupling is the size of eQVzz/h, for the isotope's tabulated quadrupole moment Q (Stone, IAEA, INDC(NDS)-0833, 2021). A site's number counts its element's sites in the structure's order.", "Spin–orbit coupling is left out, which can move the gradients at and beside In. In our tests it moved some heavy elements' by next to nothing, and Bi's in Bi₂Se₃ by over half.", "The remaining notes are on the crystal's structure and ground state.", "The gap of a halide in r²SCAN+rVV10 is typically 25 to 35% too narrow, by our tests."], "caution": "The crystal's structure or ground state is in some doubt; see the notes after the results.", "values": {"sites": {"Cs1": {"Vzz_1e21_V_per_m2": 1.23, "asymmetry": 0.0, "isotope": "133Cs", "quadrupole_coupling_size_MHz": 0.102, "highest_NQR_line_MHz": 0.022}, "Cs2": {"Vzz_1e21_V_per_m2": 1.61, "asymmetry": 0.0, "isotope": "133Cs", "quadrupole_coupling_size_MHz": 0.133, "highest_NQR_line_MHz": 0.029}, "Li": {"Vzz_1e21_V_per_m2": 0.028, "asymmetry": 0.0, "isotope": "7Li", "quadrupole_coupling_size_MHz": 0.027, "highest_NQR_line_MHz": 0.013}, "In1": {"Vzz_1e21_V_per_m2": 0.161, "asymmetry": 0.0, "isotope": "115In", "quadrupole_coupling_size_MHz": 3.0, "highest_NQR_line_MHz": 0.499}, "In2": {"Vzz_1e21_V_per_m2": -1.63, "asymmetry": 0.0, "isotope": "115In", "quadrupole_coupling_size_MHz": 30.4, "highest_NQR_line_MHz": 5.06}, "Cl1": {"Vzz_1e21_V_per_m2": 10.3, "asymmetry": 0.27, "Vzz_axis": "towards a neighbouring In", "isotope": "35Cl", "quadrupole_coupling_size_MHz": 20.3, "highest_NQR_line_MHz": 10.3}, "Cl2": {"Vzz_1e21_V_per_m2": 12.3, "asymmetry": 0.0, "Vzz_axis": "along its bonds to In and Li", "isotope": "35Cl", "quadrupole_coupling_size_MHz": 24.2, "highest_NQR_line_MHz": 12.1}}}, "structure": {"cell": {"a": 7.253, "c": 35.947}, "sites": [["Cs", "6c", 0, 0, 0.1261], ["Cs", "6c", 0, 0, 0.2901], ["Li", "6c", 0, 0, 0.4119], ["In", "3a", 0, 0, 0], ["In", "3b", 0, 0, 0.5], ["Cl", "18h", 0.1604, 0.8396, 0.4579], ["Cl", "18h", 0.1639, 0.8361, 0.0405]], "relaxed_in": "r²SCAN+rVV10", "starting_structure": "a measured one from the Crystallography Open Database"}, "ground_state": {"method": "r²SCAN+rVV10", "program": "dft", "energy_above_hull_meV_per_atom": 0, "magnetic_order": "none"}, "notes_on_the_results": {"notes": ["By Löwdin's projections, Cl1's p orbital along the axis of Vzz holds 1.70 electrons, and the two across it 1.88 each on average; Cl2's p orbital along the axis of Vzz holds 1.71 electrons, and the two across it 1.88 each on average. These counts move charge from anions to cations, so they compare only between sites with like neighbours, and to about 0.03 electron. In our tests an imbalance of under 0.2 electron followed the gradient poorly.", "The remaining notes are on the crystal's structure and ground state.", "Learned potentials relaxed some other structures of this formula and put them higher, and DFT didn't calculate them, so one may still be lower."]}, "run_times": {"this_property": ["r²SCAN+rVV10 single point with electric field gradients (20 atoms, 108 k-points): 13 s on 16 vCPUs (AMD EPYC).", "r²SCAN+rVV10 single point (20 atoms, 108 k-points): 15 s on 16 vCPUs (AMD EPYC).", "Together these used 7.5 vCPU-minutes."]}}